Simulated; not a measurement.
{"formula": "Ni8Ir2Ge", "space_group": "C2/m", "property": "electric field gradients and quadrupole couplings", "method": {"name": "r²SCAN", "program": "our DFT code", "known_error": "These runs use our DFT code's usual PAW data, as the ground state did."}, "notes": ["The gradients are for atoms at rest. Vzz is the tensor's principal value of largest size. A coupling is the size of eQVzz/h, for the isotope's tabulated quadrupole moment Q (Stone, IAEA, INDC(NDS)-0833, 2021). A site's number counts its element's sites in the structure's order.", "Spin–orbit coupling is left out, which can move the gradients at and beside Ir. In our tests it moved some heavy elements' by next to nothing, and Bi's in Bi₂Se₃ by over half.", "The gradients are those of the magnetic state, whose order, uneven filling of the orbitals or slight distortion can give a site a gradient or an asymmetry that the structure's symmetry forbids. Where it makes a site's atoms differ, the largest is given. An NQR line leaves out the hyperfine field of that order, which would split it.", "The remaining notes are on the crystal's structure and ground state.", "r²SCAN can give a metal moments that are too large, or that the real one lacks, and can choose the wrong order."], "caution": "Some of these results are doubtful; see the notes after them.", "values": {"sites": {"Ni1": {"Vzz_1e21_V_per_m2": -1.46, "asymmetry": 0.21, "isotope": "61Ni", "quadrupole_coupling_size_MHz": 5.73, "highest_NQR_line_MHz": 2.89}, "Ni2": {"Vzz_1e21_V_per_m2": 1.45, "asymmetry": 0.03, "isotope": "61Ni", "quadrupole_coupling_size_MHz": 5.69, "highest_NQR_line_MHz": 2.85}, "Ni3": {"Vzz_1e21_V_per_m2": -1.55, "asymmetry": 0.38, "isotope": "61Ni", "quadrupole_coupling_size_MHz": 6.07, "highest_NQR_line_MHz": 3.11}, "Ni4": {"Vzz_1e21_V_per_m2": -1.51, "asymmetry": 0.71, "isotope": "61Ni", "quadrupole_coupling_size_MHz": 5.93, "highest_NQR_line_MHz": 3.2}, "Ir": {"Vzz_1e21_V_per_m2": 2.97, "asymmetry": 0.79, "Vzz_axis": "along b", "isotope": "191Ir", "quadrupole_coupling_size_MHz": 58.6, "highest_NQR_line_MHz": 32.2}, "Ge": {"Vzz_1e21_V_per_m2": 1.47, "asymmetry": 0.25, "isotope": "73Ge", "quadrupole_coupling_size_MHz": 6.99, "highest_NQR_line_MHz": 1.16}}}, "structure": {"cell": {"a": 12.872, "b": 3.584, "c": 5.687, "beta": 105.86}, "sites": [["Ni", "4i", 0.0877, 0, 0.4497], ["Ni", "4i", 0.1808, 0, 0.9145], ["Ni", "4i", 0.3672, 0, 0.8221], ["Ni", "4i", 0.4548, 0, 0.2744], ["Ir", "4i", 0.2763, 0, 0.3603], ["Ge", "2a", 0, 0, 0]], "relaxed_in": "r²SCAN", "starting_structure": "a calculated one from the Alexandria database"}, "ground_state": {"method": "r²SCAN", "program": "our DFT code", "energy_above_hull_meV_per_atom": 40, "magnetic_order": "ferromagnetic"}, "notes_on_the_results": {"notes": ["By Löwdin's projections in our DFT code, Ir's d orbitals hold 8.02 electrons, and dxy + dx²−y² − (dxz + dyz)/2 − dz² is +0.03, with z along the axis of Vzz. These counts move charge from anions to cations, so they compare only between sites with like neighbours, and to about 0.03 electron. A positive imbalance makes Vzz more positive, but uneven p orbitals, which aren't counted, often outweigh it.", "The gradient at Ir is less sure than the known error says.", "The gradient at Ni1, Ni2, Ni3 and Ni4 is less sure than the known error says. In our repeats of gradients over 0.3 × 10²¹ V/m² that passed our other checks, our DFT code's and VASP's sizes differed by over a quarter at 17 of 48 sites of Ni, against 4% of the sites of most other elements.", "At Ni1, Ni2, Ni3, Ni4 and Ge, a coarser mesh of k-points may change the gradient by up to a quarter, or by 0.04 × 10²¹ V/m² where it is small."]}, "run_times": {"this_property": ["Our DFT code, r²SCAN single point with electric field gradients (11 atoms, 1,617 k-points, spin-polarised): 4.4 min on 16 vCPUs (Intel Xeon).", "Our DFT code, r²SCAN single point with electric field gradients on a coarser k-mesh as a check (11 atoms, 800 k-points, spin-polarised): 80 s on 16 vCPUs (Intel Xeon).", "Our DFT code, r²SCAN single point (11 atoms, 864 k-points, spin-polarised): 2.0 min on 16 vCPUs (AMD EPYC).", "Together these used 2.1 vCPU-hours."]}}